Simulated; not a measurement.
{"formula": "AuSbSe", "space_group": "Pc", "property": "orbital make-up of the electronic states", "method": {"name": "r²SCAN+rVV10, with Löwdin's projections of the states", "program": "our DFT code", "known_error": "In our tests on 61 crystals, our DFT code and VASP agreed within 0.05 eV on a centre and 1 point on a share nine times in ten, but another choice of orbitals often changes a share by 10 to 60% of itself, and typically moves a centre by 0.1 eV, or by 0.3 for an early metal's d and 0.7 for a metal's p."}, "notes": ["Our DFT code projects the states on free atoms' orbitals, made orthogonal by Löwdin's method, and our own script averages over energy, so counts and shares are approximate.", "A shell's centre is the mean energy of the middle 80% of its filled states, over all its element's atoms, and its marks are the means around their 10% and 90% points. Its count includes its share of the bonds, so a formally empty shell has one too.", "Energies are from the valence-band top, and states are counted down to −12 eV, or −17 for Sb 5s, Sb 5p and Se 4p. A shell may have gaps between its marks, so its centre is a mean and needn't be a level. Weight in a distant band can pull a mark far out, and the centre too.", "The shares of the highest filled and the lowest empty state are means over any states that are degenerate with them. Those within 0.3 eV can differ, since a flatter band nearby can outweigh that state.", "The rest of the states lies in shells that aren't named, such as most elements' outer s, or in no orbital, as between the atoms. Most metals' empty p shells aren't projected on, so their neighbours' counts and shares take in part of that weight.", "These states are calculated without spin–orbit coupling, which would split Au 5d, Sb 5p and Se 4p.", "The remaining notes are on the crystal's structure and ground state.", "Without spin–orbit coupling, a narrow gap in r²SCAN+rVV10 of a compound of Sb, Te, Hg or Tl can be too wide as well as too narrow."], "caution": "The crystal's structure or ground state is in some doubt; see the notes after the results.", "values": {"filled_shells": {"Au 5d": {"electrons_per_atom": 9.5, "centre_eV": -4.72, "lower_mark_eV": -6.1, "upper_mark_eV": -3.2}, "Sb 5s": {"electrons_per_atom": 1.8, "centre_eV": -9.02, "lower_mark_eV": -11.4, "upper_mark_eV": -3.0}, "Sb 5p": {"electrons_per_atom": 3.1, "centre_eV": -3.28, "lower_mark_eV": -7.3, "upper_mark_eV": -0.7}, "Se 4p": {"electrons_per_atom": 4.5, "centre_eV": -3.41, "lower_mark_eV": -6.5, "upper_mark_eV": -1.1}}, "shares_within_0.3_eV_of_the_valence_band_top_percent": {"Sb 5p": 61, "Se 4p": 16, "Au 5d": 8, "Sb 5s": 4, "the rest": 10}, "shares_within_0.3_eV_of_the_conduction_band_bottom_percent": {"Sb 5p": 53, "Se 4p": 21, "Au 5d": 14, "Sb 5s": 3, "the rest": 10}, "shares_of_the_highest_filled_state_percent": {"Sb 5p": 66, "Se 4p": 14, "Au 5d": 9, "Sb 5s": 3, "the rest": 8}, "shares_of_the_lowest_empty_state_percent": {"Sb 5p": 53, "Se 4p": 19, "Au 5d": 15, "Sb 5s": 4, "the rest": 9}}, "structure": {"cell": {"a": 4.513, "b": 6.054, "c": 6.16, "beta": 112.04}, "sites": [["Au", "2a", 0, 0.2484, 0], ["Sb", "2a", 0.2379, 0.1441, 0.6781], ["Se", "2a", 0.8192, 0.3596, 0.3332]], "relaxed_in": "r²SCAN+rVV10", "starting_structure": "a calculated one from the Alexandria database"}, "ground_state": {"method": "r²SCAN+rVV10", "program": "our DFT code", "energy_above_hull_meV_per_atom": 47, "magnetic_order": "none"}, "notes_on_the_results": {"notes": ["The remaining notes are on the crystal's structure and ground state.", "Another structure of this formula, one built by analogy with a form of AuSbTe, in space group C2/c, lies 46 meV per atom below the crystal."]}, "run_times": {"this_property": ["Our DFT code, r²SCAN+rVV10 single point with density of states (6 atoms, 175 k-points, 1,170-point k-mesh for the density of states): 24 s on 16 vCPUs (AMD EPYC)."]}}